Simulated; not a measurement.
{"formula": "BaCa2MgTe4", "space_group": "Cmcm", "property": "electronic permittivity and Born charges", "method": {"name": "HSE06 perturbation theory, with the ions held, on the structure from r²SCAN+rVV10", "program": "dft", "known_error": "In our tests of HSE06 on 19 crystals without moments, the electronic permittivity was typically 2% from the measured one, and at worst 35% too low."}, "notes": ["The indices and the reflectance, at normal incidence, hold well below the gap and above the vibrations, and the polarisability is by Clausius and Mossotti's relation. A single permittivity is a mean over directions, and the single index and the reflectance follow from the mean electronic permittivity. The principal indices are listed lowest first, and the birefringence is their spread.", "Tensors have x along a and y in the plane of a and b, and a Born tensor is that of the atom at its site's listed position, with a row for each direction of the field. An element's sites are numbered in the structure's order.", "The values leave out spin–orbit coupling.", "The remaining notes are on the crystal's structure and ground state.", "The gap in r²SCAN+rVV10 is typically 20 to 30% too narrow, by our tests.", "With spin–orbit coupling a gap in r²SCAN+rVV10 is usually too narrow, so it needn't be nearer the real one than the gap without."], "caution": "Some of these results are doubtful; see the notes after them.", "structure": {"cell": {"a": 4.57, "b": 15.316, "c": 15.656}, "sites": [["Ba", "4c", 0, 0.1226, 0.25], ["Ca", "8f", 0, 0.3723, 0.0535], ["Mg", "4c", 0, 0.8479, 0.25], ["Te", "4a", 0, 0, 0], ["Te", "4c", 0, 0.4501, 0.25], ["Te", "8f", 0, 0.2653, 0.616]], "relaxed_in": "r²SCAN+rVV10", "starting_structure": "a calculated one from the Alexandria database"}, "values": {"electronic_permittivity": 5.74, "refractive_index": 2.4, "principal_refractive_indices": [2.388, 2.396, 2.404], "birefringence": 0.016, "reflectance_below_the_gap": 0.169, "electronic_polarisability_Å3_per_formula_unit": 40.1, "electronic_permittivity_tensor": [[5.78, 0, 0], [0, 5.7, 0], [0, 0, 5.74]], "born_charges_e": [{"site": "Ba", "mean": 2.7, "tensor": [[2.77, 0, 0], [0, 2.84, 0], [0, 0, 2.49]]}, {"site": "Ca", "mean": 2.33, "tensor": [[2.43, 0, 0], [0, 2.31, 0.04], [0, -0.03, 2.26]]}, {"site": "Mg", "mean": 1.91, "tensor": [[1.96, 0, 0], [0, 1.82, 0], [0, 0, 1.95]]}, {"site": "Te1", "mean": -2.48, "tensor": [[-2.78, 0, 0], [0, -2.56, 0.36], [0, 0.33, -2.11]]}, {"site": "Te2", "mean": -2.25, "tensor": [[-2.65, 0, 0], [0, -2.26, 0], [0, 0, -1.85]]}, {"site": "Te3", "mean": -2.27, "tensor": [[-2.09, 0, 0], [0, -2.22, 0.14], [0, 0.11, -2.5]]}]}, "ground_state": {"method": "r²SCAN+rVV10", "program": "dft", "energy_above_hull_meV_per_atom": 46, "magnetic_order": "none"}, "notes_on_the_results": {"notes": ["The structure's stability wasn't tested in HSE06. In r²SCAN+rVV10 a vibration at Γ is imaginary, at 27i cm⁻¹."]}, "run_times": {"this_property": ["HSE06 single point (16 atoms, 12 k-points): 10 s on 16 vCPUs (AMD EPYC).", "HSE06 DFPT permittivity and Born charges with their ground state (16 atoms, 12 k-points, further k-points of its own for the field's response): 5.4 min on 32 vCPUs (Intel Xeon).", "Together these used 2.9 vCPU-hours."]}}